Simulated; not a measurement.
{"formula": "BaCdP2O7", "space_group": "P-1", "property": "dielectric response", "method": {"name": "r²SCAN perturbation theory, at 0 K", "program": "dft", "known_error": "In our tests against measurements, in r²SCAN, electronic permittivities of main-group and closed-shell compounds were typically 4% too high (65 crystals), and static ones under 20 were 4% off (85, mostly measured at room temperature)."}, "notes": ["The indices and the reflectance, at normal incidence, hold well below the gap and above the vibrations, and the polarisability is by Clausius and Mossotti's relation. A single permittivity is a mean over directions, and the single index and the reflectance follow from the mean electronic permittivity. The principal indices are listed lowest first, and the birefringence is their spread.", "Tensors have x along a and y in the plane of a and b, and a Born tensor is that of the atom at its site's listed position, with a row for each direction of the field. An element's sites are numbered in the structure's order.", "The listed frequencies are harmonic, at Γ and transverse, with each degenerate set given once. Stability away from Γ wasn't calculated.", "The remaining notes are on the crystal's structure and ground state.", "The gap in r²SCAN is typically 20 to 30% too narrow, by our tests."], "values": {"static_permittivity": 9.65, "electronic_permittivity": 2.91, "ionic_permittivity": 6.74, "refractive_index": 1.71, "principal_refractive_indices": [1.697, 1.7, 1.72], "birefringence": 0.023, "reflectance_below_the_gap": 0.068, "electronic_polarisability_Å3_per_formula_unit": 13.9, "static_permittivity_tensor": [[9.33, 0.71, 0.12], [0.71, 11.9, 0.69], [0.12, 0.69, 7.75]], "electronic_permittivity_tensor": [[2.95, -0.02, 0], [-0.02, 2.89, 0], [0, 0, 2.88]], "born_charges_e": [{"site": "Ba", "mean": 2.78, "tensor": [[2.52, -0.04, -0.06], [-0.06, 2.86, -0.12], [-0.05, 0.01, 2.97]]}, {"site": "Cd", "mean": 2.43, "tensor": [[2.73, -0.08, 0.03], [-0.14, 2.4, 0.15], [0, 0.04, 2.16]]}, {"site": "P1", "mean": 3.51, "tensor": [[3.69, 0.12, -0.05], [0.19, 3.54, -0.37], [0.01, -0.11, 3.3]]}, {"site": "P2", "mean": 3.41, "tensor": [[3.66, 0.03, 0.01], [0.13, 3.07, 0.3], [0, -0.02, 3.51]]}, {"site": "O1", "mean": -1.78, "tensor": [[-2.24, -0.35, -0.07], [-0.32, -1.7, 0.03], [-0.03, 0.1, -1.41]]}, {"site": "O2", "mean": -1.79, "tensor": [[-2.09, -0.61, 0.08], [-0.52, -1.99, 0], [0.01, -0.07, -1.28]]}, {"site": "O3", "mean": -1.68, "tensor": [[-1.19, 0.09, -0.06], [0.08, -2.2, 0.56], [-0.08, 0.62, -1.66]]}, {"site": "O4", "mean": -1.77, "tensor": [[-1.07, -0.02, 0.03], [-0.03, -1.16, 0.04], [0, 0.13, -3.07]]}, {"site": "O5", "mean": -1.71, "tensor": [[-1.47, -0.01, -0.04], [0, -2.03, -0.53], [-0.03, -0.68, -1.62]]}, {"site": "O6", "mean": -1.71, "tensor": [[-2.36, 0.51, 0.05], [0.43, -1.31, -0.03], [0.09, -0.04, -1.47]]}, {"site": "O7", "mean": -1.69, "tensor": [[-2.18, 0.37, 0.1], [0.24, -1.48, -0.03], [0.07, 0, -1.42]]}], "infrared_active_frequencies_cm-1": [58, 80, 102, 125, 141, 150, 163, 168, 189, 209, 247, 277, 339, 345, 355, 448, 487, 504, 515, 543, 555, 591, 727, 914, 975, 999, 1040, 1057, 1124, 1160], "permittivity_that_each_adds": [0.43, 0.96, 1.68, 0.76, 0.25, 0.45, 0.34, 0.43, 0.06, 0.1, 0.08, 0.24, 0.0, 0.0, 0.0, 0.0, 0.04, 0.05, 0.01, 0.08, 0.21, 0.01, 0.03, 0.11, 0.07, 0.04, 0.02, 0.13, 0.05, 0.09], "other_optical_frequencies_cm-1": [53, 68, 76, 92, 103, 124, 134, 149, 155, 166, 176, 192, 200, 241, 278, 331, 355, 363, 449, 480, 499, 509, 560, 561, 596, 732, 911, 980, 1024, 1038, 1072, 1126, 1156], "highest_polar_longitudinal_frequency_cm-1": 1226}, "structure": {"cell": {"a": 5.667, "b": 7.049, "c": 7.655, "alpha": 78.61, "beta": 89.62, "gamma": 86.54}, "sites": [["Ba", "2i", 0.2352, 0.2356, 0.4365], ["Cd", "2i", 0.2116, 0.3471, 0.9008], ["P", "2i", 0.2797, 0.8337, 0.9052], ["P", "2i", 0.2811, 0.7315, 0.2991], ["O", "2i", 0.0657, 0.6082, 0.3141], ["O", "2i", 0.0893, 0.689, 0.892], ["O", "2i", 0.2308, 0.0313, 0.7904], ["O", "2i", 0.2674, 0.8735, 0.1068], ["O", "2i", 0.2739, 0.8584, 0.4371], ["O", "2i", 0.4755, 0.26, 0.1183], ["O", "2i", 0.4913, 0.3972, 0.6906]], "relaxed_in": "r²SCAN", "starting_structure": "a measured one from the Crystallography Open Database"}, "ground_state": {"method": "r²SCAN", "program": "dft", "energy_above_hull_meV_per_atom": 0, "magnetic_order": "none"}, "notes_on_the_results": {"notes": ["Of the 6.74 that the ions add to the mean permittivity, 1.68 comes from the vibration at 102 cm⁻¹ (kinetic energy 55% O, 17% P, 16% Ba and 12% Cd), 0.96 from that at 80 cm⁻¹ (58% Ba, 26% Cd and 12% O) and 0.76 from that at 125 cm⁻¹ (56% Ba, 23% O and 16% Cd). The lowest vibration that adds 0.1 or more is at 58 cm⁻¹ (58% Cd and 33% Ba), and adds 0.43. The polar vibrations' mean frequency, weighted by what each adds and taken over inverse squares, is 109 cm⁻¹.", "The lowest optical vibration's kinetic energy is 64% Cd, 18% Ba and 13% O, and the highest one's 56% O and 44% P.", "The structure's symmetry forbids piezoelectricity."]}, "run_times": {"this_property": ["r²SCAN DFPT Γ-point phonons, permittivity and Born charges with their ground state (22 atoms, 36 k-points, further k-points of its own for the field's response): 61 s on 16 vCPUs (AMD EPYC)."]}}